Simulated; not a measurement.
{"formula": "Na2HgS2", "space_group": "Pbca", "property": "spin–orbit splittings at the band edges", "method": {"name": "r²SCAN with spin–orbit coupling", "program": "dft", "known_error": "In our tests on 11 semiconductors with no atom heavier than tellurium, r²SCAN's split-off energies were typically 5% under the measured ones (in Carrier and Wei, arXiv:cond-mat/0403409), while its gaps are usually too narrow, and its spin splittings have had only one test against measurement (Sakano et al., arXiv:1205.3005)."}, "notes": ["The bands, and so the gap, were made self-consistent with spin–orbit coupling, with no atom moved.", "The crystal has an inversion, which with time reversal keeps every level twofold, so no band's spins are split.", "Coordinates of k are in the reciprocal axes of the conventional cell.", "The remaining notes are on the crystal's structure and ground state.", "The gap in r²SCAN is typically 20 to 30% too narrow, by our tests."], "values": {"r²SCAN_gap_without_the_coupling_eV": 2.66, "r²SCAN_gap_with_the_coupling_eV": 2.67, "valence_top_at": "near k = (0, 0, 0.42)", "conduction_bottom_at": "Γ", "valence_spin_splitting_meV": 0, "valence_spin_splitting_coefficient_α_eV_Å": 0, "conduction_spin_splitting_meV": 0, "conduction_spin_splitting_coefficient_α_eV_Å": 0}, "structure": {"cell": {"a": 7.287, "b": 18.172, "c": 7.476}, "sites": [["Na", "8c", 0.0009, 0.0554, 0.2299], ["Na", "8c", 0.1706, 0.6959, 0.0455], ["Hg", "8c", 0.2283, 0.111, 0.6528], ["S", "8c", 0.2017, 0.1781, 0.3889], ["S", "8c", 0.2439, 0.549, 0.9244]], "relaxed_in": "r²SCAN", "starting_structure": "a calculated one from the Materials Project"}, "ground_state": {"method": "r²SCAN", "program": "dft", "energy_above_hull_meV_per_atom": 0, "magnetic_order": "none"}, "notes_on_the_results": {"notes": ["Without the coupling, neither edge is a threefold level that lies clear of the other bands, so no split-off energy is given."]}, "run_times": {"this_property": ["r²SCAN+SOC single point with band energies (40 atoms, 12 k-points, with a search for the band edges over many further k-points): 44 s on 16 vCPUs (Intel Xeon)."]}}